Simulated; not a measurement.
{"formula": "Zr2Ni2InBi", "space_group": "I-42d", "property": "spin–orbit splittings at the band edges", "method": {"name": "r²SCAN with spin–orbit coupling", "program": "dft", "known_error": "In our tests on 11 semiconductors with no atom heavier than tellurium, r²SCAN's split-off energies were typically 5% under the measured ones (in Carrier and Wei, arXiv:cond-mat/0403409), while its gaps are usually too narrow, and its spin splittings have had only one test against measurement (Sakano et al., arXiv:1205.3005)."}, "notes": ["The bands, and so the gap, were made self-consistent with spin–orbit coupling, with no atom moved.", "Coordinates of k are in the reciprocal axes of the conventional cell.", "The remaining notes are on the crystal's structure and ground state.", "Without spin–orbit coupling, the gap in r²SCAN of a compound of Pb, Bi or Po can be far wider than the real one, as it is in PbTe and Bi₂Te₃."], "values": {"r²SCAN_gap_without_the_coupling_eV": 0.54, "r²SCAN_gap_with_the_coupling_eV": 0.53, "valence_top_at": "Γ", "conduction_bottom_at": "near k = (0.02, 0, 0.02)", "valence_spin_splitting_meV": 0, "valence_spin_splitting_coefficient_α_eV_Å": "under 0.05", "conduction_spin_splitting_meV": 14, "conduction_spin_splitting_coefficient_α_eV_Å": 0.34}, "structure": {"cell": {"a": 6.171, "c": 12.371}, "sites": [["Zr", "8c", 0, 0, 0.2443], ["Ni", "8d", 0.2502, 0.25, 0.125], ["In", "4a", 0, 0, 0], ["Bi", "4b", 0, 0, 0.5]], "relaxed_in": "r²SCAN", "starting_structure": "a calculated one from the Open Quantum Materials Database"}, "ground_state": {"method": "r²SCAN", "program": "dft", "energy_above_hull_meV_per_atom": 0, "magnetic_order": "none"}, "notes_on_the_results": {"notes": ["Without the coupling, neither edge is a threefold level that lies clear of the other bands, so no split-off energy is given.", "Spins at the valence edge: the band's two branches lie within 1 meV of each other. Near Γ they have no splitting that is linear in k, or one with a coefficient under 0.05 eV Å. The fit gives about 0.007, which is too small to be resolved here.", "Spins at the conduction edge: the band's two branches lie 14 meV apart. The edge lies 0.024 Å⁻¹ from Γ, where time reversal makes them meet, and 3.0 meV lower than the band there. Near Γ they part by 2αk, with a linear coefficient α of 0.34 eV Å across [0 0 1] and next to nothing along it. The spins turn the opposite way to k as k goes round the point, in Dresselhaus's pattern. Their component along any one axis makes up at most 50% of their squared length, with each direction of k weighted by its splitting squared. Rashba's pattern makes up 0% of the spins' squared length, with the same weights."]}, "run_times": {"this_property": ["r²SCAN+SOC single point with band energies (12 atoms, 75 k-points, with a search for the band edges over many further k-points): 65 s on 16 vCPUs (AMD EPYC)."]}}